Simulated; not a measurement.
{"formula": "K2PmSmSe4", "space_group": "P2/m", "property": "effective masses", "method": {"name": "r²SCAN+rVV10 without spin–orbit coupling or phonons, as the bare bands' conductivity masses, averaged over each edge's carriers at 300 K", "program": "Our DFT code and BoltzTraP2 26.3.1", "known_error": "We have no test with 4f electrons in the core, and in our tests against HSE06 with spin–orbit coupling, r²SCAN's mean masses were 8% off for the electrons of 12 semiconductors and 13% off for the holes of nine, which were mostly too light."}, "notes": ["A carrier's mass is the harmonic mean over directions.", "The distance to the next band is the least at one k-point, among the states within 0.1 eV of the edge.", "Real 4f levels, which are left out, can lie within the gap, and then take the place of a band edge.", "Coordinates of k are in the reciprocal axes of the conventional cell.", "The remaining notes are on the crystal's structure and ground state.", "Pm and Sm are calculated as trivalent, with their 4f electrons held in the core, so those moments and levels are left out. Their PAW files are pslibrary's, regenerated with an added f projector that was set by agreement with VASP.", "Sm's empty 4f level may really lie below the conduction band, and narrow the gap.", "The gap in r²SCAN+rVV10 is usually too narrow, unless a real 4f level lies inside it."], "structure": {"cell": {"a": 7.392, "b": 4.267, "c": 7.958, "beta": 108.05}, "sites": [["K", "1a", 0, 0, 0], ["K", "1e", 0.5, 0.5, 0], ["Pm", "1f", 0, 0.5, 0.5], ["Sm", "1g", 0.5, 0, 0.5], ["Se", "2m", 0.2391, 0, 0.7128], ["Se", "2n", 0.2639, 0.5, 0.2879]], "relaxed_in": "r²SCAN+rVV10", "starting_structure": "a calculated one from the Alexandria database"}, "values": {"electron_mass_mₑ": 0.54, "electron_masses_by_direction_mₑ": {"at 2° from the normal to the ab plane": 0.73, "across that direction": 0.47}, "electron_density_of_states_mass_mₑ": 1.2, "effective_density_of_conduction_states_at_300_K_per_cm3": 3.4e+19, "conduction_bottom_at": "zone-boundary point k = (0.5, 0.5, −0.5)", "distance_to_the_next_conduction_band_eV": 0.01, "hole_mass_mₑ": 0.74, "hole_masses_by_direction_mₑ": {"along b": 0.54, "along a": 0.54, "normal to the ab plane": 2.7}, "hole_density_of_states_mass_mₑ": 1.4, "effective_density_of_valence_states_at_300_K_per_cm3": 4e+19, "valence_top_at": "Γ", "distance_to_the_next_valence_band_eV": 0.0}, "ground_state": {"method": "r²SCAN+rVV10", "program": "our DFT code", "energy_above_hull_meV_per_atom": 0, "magnetic_order_without_4f_moments": "none"}, "notes_on_the_results": {"notes": ["The conduction band comes within 0.02 eV of its bottom at Γ too.", "Two bands meet at the valence top, to within 5 meV."]}, "run_times": {"this_property": ["Our DFT code, r²SCAN+rVV10 single point with band energies, 5 runs (8 atoms, 36 k-points): from 9 s (bands at 72 k-points) to 16 s (bands at 263 k-points) on 16 vCPUs (Intel Xeon), summing to 65 s.", "BoltzTraP2, band interpolation and Boltzmann transport (8 atoms, 6 bands, 581 irreducible k-points): 7 s on 4 vCPUs (AMD EPYC).", "Together these used 18 vCPU-minutes."]}}